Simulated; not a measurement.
{"material": "amorphous GeO₂", "defect": "Bi in place of Ge", "method": "These results are calculated by density functional theory, in the hybrid HSE06 unless a key names another functional. The film is modelled by 6 periodic cells, with no surface, which were chosen from 11 for a low energy and a wide gap. First the learned potential PET-MAD-S 1.6 quenched them from the melt at about 60 K/ps, with springs to keep hot anions from pairing. r²SCAN then aged each by keeping whichever of over 100 local disturbances lowered it, and r²SCAN+rVV10 relaxed it to zero stress. Plain r²SCAN then relaxed its atoms once more. Each site is a random Ge atom of a cell. The film only relaxes about the defect, and isn't melted or annealed with it, so an impurity that was there during growth may be bonded otherwise. Our plane-wave PAW DFT code relaxed each charge at fixed volume and spin, first in r²SCAN (500 eV) from distorted starts and from the neighbouring charges' structures, and then in HSE06 (450 eV) from the best of those, at the k-point (¼, ¼, ¼), with Γ too for the band edges. Spin–orbit coupling and zero-point motion are left out. Charged cells have Kumagai and Oba's correction, and vertical levels that of Gake et al., both in our own code, with the film's dielectric constants from perturbation theory in r²SCAN, at Γ in one to three of its cells.", "known_error": "In our tests, mostly on vacancies, H and main-group guests in oxides and nitrides, a site's thermodynamic level in HSE06 moved by 0.05 eV in VASP at the same structures (root mean square), by 0.2 in a cell four times as large, and by 0.2 with 60% more starts, which moved a mean of six sites by 0.1. Most hardly moved, and a few by 1 eV or more. Those starts moved HSE06's vertical levels by 0.4 eV, and formation energies in both HSE06 and r²SCAN by 0.2, apart from two sites in Si₃N₄. Where we compared them, HSE06's gaps of such cells lay from about 1.5 eV under measured ones (SiO₂ and AlN) to about 1 over (Nb₂O₅), so whether a level near an edge is in a real film's gap isn't settled.", "check_against_measurements": "In HSE06, eleven vertical levels in amorphous oxides were 0.9 eV from measured absorption, photoemission and detrapping energies (root mean square), which misses our bar of 0.6, though an absorption also has the attraction that these leave out. The error in a change was 1.2 eV, against 2.1 for predicting none. HSE06's thermodynamic levels in two silicate glasses failed against redox potentials in melts: under 80% of pairs were in order, and changes were worse than predicting none. A melt compensates each charge and these cells don't, and the errors follow the defect's charge, by about 1 eV for each unit.", "definitions": "A level is the Fermi level at which two relaxed charges are equal in energy, whatever barrier lies between them. A vertical level keeps the atoms of its first charge, and has no attraction between electron and hole. Each method's edges are its own highest filled and lowest empty levels of the same cell with nothing added. They can be tail states, and they and the film's own traps can lie on the miscoordinated atoms that a fast quench leaves. U is the level at which a charge gains an electron less that at which it loses one. It is given only at sites where every carrier is on or beside the defect, and the spin on the Bi changes in both steps with no bond between anions made or broken, so its mean needn't be the difference of the mean levels. A carrier counts as spread if under about half of it lies in a sphere of 15 atoms' volume. So small a cell can't hold a shallow, hydrogen-like state. A state with no unpaired electron is spin-restricted. Each method has its own state of each charge, which is the lowest that it found, except that one with a spread carrier has to be 0.7 eV lower to count, and one with a carrier trapped elsewhere 0.5 eV. Charges that weren't tried can be lower, as the film itself can trap further carriers. A bond is any contact within 0.45 Å of the covalent radii's sum that no third atom bridges at over 80°. Formation energies have the Fermi level at the method's own valence edge, and exchange atoms with rhombohedral Bi and Ge. They leave out what the glass itself gained, where undoing the defect shows a gain. If the Bi held all the change, its formal valence would be the charge plus 4. An atom's spin or share is that in its Voronoi cell.", "charges_tried": ["+1", "0", "−1", "−2"], "site": "5 of 6", "place_angstrom": [4.21, 7.78, 1.2], "bonds_of_the_Ge_that_was_there_in_r2scan": "O at 1.74, O at 1.74, O at 1.76, O at 1.77 Å", "the_host_cells_atoms_by_number_of_bonds_in_r2scan": {"Ge": {"4": 36}, "O": {"2": 72}}, "structure_before_relaxing_made_from_the_r2scan_host": {"lattice_angstrom": [[12.326, -0.205, -0.277], [-0.206, 11.805, -0.128], [-0.279, -0.127, 11.4]], "positions_angstrom": {"Ge1": [4.34, 6.1, 3.84], "Ge2": [3.3, 0.14, 9.24], "Ge3": [2.19, 4.35, 8.9], "Ge4": [5.08, 2.06, 2.57], "Ge5": [4.16, 5.97, 7.0], "Ge6": [8.89, 7.92, 3.61], "Ge7": [11.45, 9.47, 8.55], "Ge8": [5.05, 1.23, 6.77], "Ge9": [4.36, 2.43, 10.8], "Ge10": [7.1, 5.72, 4.65], "Ge11": [1.97, 9.57, 7.82], "Ge12": [6.59, 3.94, 7.17], "Ge13": [1.63, 4.59, 3.51], "Ge14": [11.07, 9.94, 3.8], "Ge15": [8.91, 7.89, 9.43], "Ge16": [0.25, 2.47, 1.56], "Ge17": [8.96, 4.91, 8.85], "Ge18": [4.72, 11.15, 3.91], "Ge19": [4.97, 8.71, 7.75], "Ge20": [1.49, 6.27, 11.2], "Ge21": [6.52, 8.93, 5.05], "Ge22": [-0.07, 11.8, -0.16], "Ge23": [9.91, 2.14, 8.42], "Ge24": [1.78, 11.07, 4.94], "Ge25": [0.57, 1.84, 8.25], "Ge26": [-0.16, 6.57, 2.27], "Ge27": [1.33, 9.04, 0.97], "Ge28": [6.85, 10.15, 9.62], "Ge29": [10.08, 4.5, 0.68], "Ge30": [7.22, 1.48, 10.13], "Ge31": [10.77, -0.15, 6.56], "Ge32": [2.85, 2.35, 4.96], "Ge33": [10.52, 0.23, 1.87], "Ge34": [8.05, 2.21, 1.78], "Ge35": [7.4, 8.48, 0.58], "O36": [3.23, 10.33, 4.32], "O37": [3.37, 3.57, 9.93], "O38": [3.03, 5.42, 2.92], "O39": [0.95, 1.52, 0.26], "O40": [9.11, 6.57, 8.31], "O41": [0.83, 5.72, 1.1], "O42": [0.9, 7.92, 10.92], "O43": [11.26, 3.22, 0.68], "O44": [4.82, 0.31, 2.57], "O45": [10.51, 10.1, 7.22], "O46": [8.13, 7.38, 10.91], "O47": [8.25, 8.95, 4.89], "O48": [11.92, 1.11, 2.44], "O49": [7.26, 4.5, 8.68], "O50": [7.61, 4.64, 5.91], "O51": [4.96, 4.43, 6.87], "O52": [0.27, 5.69, 3.72], "O53": [1.84, 3.76, 5.03], "O54": [7.19, -0.01, 9.24], "O55": [3.48, 6.52, 0.2], "O56": [4.59, 0.12, 8.04], "O57": [5.86, 2.55, 9.88], "O58": [3.05, 9.11, 1.33], "O59": [0.45, 8.76, 8.11], "O60": [2.81, 5.73, 8.04], "O61": [5.49, 0.42, 5.3], "O62": [8.57, 6.21, 3.86], "O63": [5.26, 9.51, 9.26], "O64": [1.95, 0.91, 4.52], "O65": [11.51, 1.82, 9.05], "O66": [6.77, 2.4, 2.94], "O67": [8.04, 8.41, 2.18], "O68": [6.19, 7.2, 5.11], "O69": [1.93, 1.17, 9.05], "O70": [0.47, 10.14, 4.3], "O71": [5.85, 9.59, 6.51], "O72": [3.6, 6.4, 5.4], "O73": [4.69, 7.49, 2.85], "O74": [10.52, 8.55, 9.69], "O75": [5.76, 5.04, 3.75], "O76": [10.76, 0.04, 0.12], "O77": [9.85, 3.79, 7.83], "O78": [0.74, 10.65, 0.89], "O79": [4.7, 2.92, 1.1], "O80": [6.48, 2.19, 7.13], "O81": [3.96, 0.72, 10.73], "O82": [5.35, 7.01, 7.78], "O83": [0.32, 8.25, 2.21], "O84": [8.77, 2.19, 9.74], "O85": [7.5, 10.12, -0.07], "O86": [5.73, 8.04, 0.39], "O87": [-0.04, 0.96, 6.87], "O88": [5.91, 9.89, 3.72], "O89": [9.18, 1.11, 2.51], "O90": [10.6, 8.24, 3.83], "O91": [9.54, 0.94, 7.18], "O92": [7.43, 1.29, 0.43], "O93": [7.95, 9.15, 8.67], "O94": [2.52, 10.31, 9.31], "O95": [3.27, 8.54, 7.31], "O96": [9.59, 4.95, 10.46], "O97": [1.19, 3.42, 7.83], "O98": [1.78, 10.89, 6.68], "O99": [1.07, 5.17, 9.96], "O100": [1.54, 3.29, 2.34], "O101": [10.51, 5.95, 1.6], "O102": [3.54, 2.09, 6.54], "O103": [10.4, 10.38, 2.26], "O104": [-0.26, 11.12, 9.6], "O105": [10.32, 11.2, 4.77], "O106": [8.61, 3.82, 1.36], "O107": [4.12, 2.75, 3.84], "Bi108": [4.21, 7.78, 1.2]}}, "gap_in_hse06_ev": 5.19, "gap_in_r2scan_ev": 3.9, "levels": [{"charges": "+1/0", "above_valence_edge_in_hse06_ev": 1.79, "below_conduction_edge_in_hse06_ev": 3.41, "above_valence_edge_in_r2scan_ev": 0.76}, {"charges": "0/−1", "above_valence_edge_in_hse06_ev": 2.13, "below_conduction_edge_in_hse06_ev": 3.07, "above_valence_edge_in_r2scan_ev": 1.35}, {"charges": "−1/−2", "above_valence_edge_in_hse06_ev": null, "below_conduction_edge_in_hse06_ev": null, "notes_on_hse06": ["Here there is no value, as a carrier is spread over the cell at charge −2."]}], "vertical_levels": [{"from_charge": "+1", "to_charge": "0", "above_valence_edge_in_hse06_ev": 3.29, "below_conduction_edge_in_hse06_ev": 1.91}, {"from_charge": "0", "to_charge": "+1", "above_valence_edge_in_hse06_ev": -0.21, "below_conduction_edge_in_hse06_ev": 5.4, "notes_on_hse06": ["Here it lies within the valence band."]}, {"from_charge": "0", "to_charge": "−1", "above_valence_edge_in_hse06_ev": 3.14, "below_conduction_edge_in_hse06_ev": 2.06}, {"from_charge": "−1", "to_charge": "0", "above_valence_edge_in_hse06_ev": 1.21, "below_conduction_edge_in_hse06_ev": 3.98}], "u_by_charge_in_hse06_ev": {"0": 0.34}, "states_in_hse06": [{"charge": "+1", "unpaired_electrons": 0, "lowest_of_the_charges_tried_at_fermi_levels": "below 1.79 eV", "formation_energy_in_r2scan_ev": 2.06, "correction_included_in_hse06_ev": 0.44, "bonds_of_the_added_Bi": "O at 1.97, O at 1.99, O at 1.99, O at 2.00 Å", "unpaired_electrons_tried_in_either_method": [0], "starts": {"HSE06": 1, "r²SCAN": 13}, "largest_force_ev_per_angstrom": 0.022, "relaxed_positions_of_atoms_that_moved_over_0.15_angstrom": {"Ge1": [4.46, 6.12, 4.07], "Ge5": [4.12, 5.94, 7.16], "Ge10": [7.16, 5.71, 4.8], "Ge13": [1.76, 4.68, 3.4], "Ge20": [1.3, 6.23, 11.01], "Ge27": [1.18, 9.03, 0.87], "Ge28": [6.77, 10.1, 9.75], "Ge35": [7.52, 8.38, 0.68], "O38": [3.2, 5.62, 2.92], "O46": [8.36, 7.4, 11.05], "O47": [8.26, 8.89, 5.04], "O50": [7.61, 4.64, 6.07], "O52": [0.42, 5.79, 3.68], "O53": [1.96, 3.84, 4.91], "O55": [3.36, 6.33, -0.17], "O58": [2.89, 9.01, 1.36], "O59": [0.38, 8.84, 7.99], "O72": [3.58, 6.34, 5.54], "O73": [4.84, 7.58, 3.1], "O83": [0.14, 8.3, 2.08], "O85": [7.35, 10.01, 0.07], "O86": [5.95, 7.6, 0.41], "O93": [7.86, 9.09, 8.82], "O99": [0.87, 5.03, 9.88], "O100": [1.64, 3.4, 2.22], "Bi108": [4.15, 7.46, 1.26]}}, {"charge": "0", "unpaired_electrons": 1, "carriers": "on or beside the defect", "lowest_of_the_charges_tried_at_fermi_levels": "above 1.79 eV and below 2.13 eV", "formation_energy_in_r2scan_ev": 2.82, "bonds_of_the_added_Bi": "O at 2.09, O at 2.11, O at 2.12, O at 2.17 Å", "atoms_with_most_spin": [{"atom": "O58", "spin": 0.34, "from_the_added_atom_angstrom": 2.1, "bonds": "Ge at 1.76, Bi at 2.12 Å"}, {"atom": "O86", "spin": 0.32, "from_the_added_atom_angstrom": 2.1, "bonds": "Ge at 1.74, Bi at 2.11 Å"}, {"atom": "Bi108", "spin": 0.2}], "other_minima": [{"uncorrected_energy_over_this_in_hse06_ev": 0.22, "unpaired_electrons": 1}], "unpaired_electrons_tried_in_either_method": [1], "starts": {"HSE06": 2, "r²SCAN": 16}, "largest_force_ev_per_angstrom": 0.031, "relaxed_positions_of_atoms_that_moved_over_0.15_angstrom": {"Ge1": [4.4, 5.97, 3.91], "Ge5": [4.28, 5.86, 7.03], "Ge6": [8.88, 7.87, 3.29], "Ge10": [7.21, 5.63, 4.54], "Ge12": [6.74, 3.85, 7.02], "Ge14": [10.91, 9.99, 3.95], "Ge15": [8.98, 7.83, 9.07], "Ge17": [9.06, 4.86, 8.73], "Ge18": [4.51, 11.26, 3.83], "Ge19": [4.97, 8.68, 7.39], "Ge20": [1.63, 6.49, 11.32], "Ge21": [6.04, 8.6, 4.41], "Ge23": [9.93, 2.05, 8.56], "Ge24": [1.61, 11.16, 5.04], "Ge27": [1.01, 9.07, 1.27], "Ge28": [6.93, 10.05, 9.39], "Ge29": [10.04, 4.36, 0.56], "Ge35": [7.77, 8.26, 0.36], "O36": [3.09, 10.49, 4.46], "O40": [9.3, 6.46, 8.05], "O41": [0.96, 5.88, 1.19], "O42": [0.95, 8.12, 11.14], "O43": [11.31, 3.19, 0.54], "O44": [4.5, 0.45, 2.53], "O45": [10.72, 10.08, 7.23], "O46": [8.04, 7.2, 10.4], "O47": [7.68, 8.95, 3.9], "O49": [7.38, 4.46, 8.51], "O50": [7.73, 4.43, 5.69], "O51": [5.11, 4.37, 6.8], "O55": [3.6, 6.83, 0.27], "O58": [2.53, 8.95, 2.16], "O59": [0.56, 8.7, 8.24], "O62": [8.56, 6.18, 3.6], "O63": [5.36, 9.51, 8.87], "O64": [1.81, 1.01, 4.62], "O65": [11.53, 1.73, 9.18], "O67": [9.0, 8.17, 1.57], "O68": [6.43, 7.02, 5.25], "O70": [0.31, 10.22, 4.38], "O71": [5.57, 9.4, 5.92], "O72": [3.67, 6.27, 5.46], "O73": [4.83, 7.59, 3.31], "O77": [9.94, 3.64, 7.83], "O78": [0.6, 10.72, 1.1], "O83": [-0.2, 8.23, 2.22], "O85": [7.42, 9.86, -0.29], "O86": [6.31, 7.56, 1.01], "O87": [-0.11, 1.09, 6.92], "O88": [5.46, 9.93, 3.25], "O90": [10.34, 8.34, 4.13], "O91": [9.51, 0.81, 7.41], "O92": [7.37, 1.15, 0.45], "O93": [8.08, 9.17, 8.4], "O97": [1.1, 3.51, 8.02], "O98": [1.62, 10.9, 6.77], "O99": [1.2, 5.41, 10.05], "O101": [10.48, 5.71, 1.57], "O103": [10.34, 10.46, 2.39], "O104": [-0.22, 11.04, 9.74], "O105": [10.19, 11.27, 4.9], "O106": [8.55, 3.68, 1.19], "Bi108": [4.41, 8.42, 1.35]}}, {"charge": "−1", "unpaired_electrons": 0, "carriers": "on or beside the defect", "lowest_of_the_charges_tried_at_fermi_levels": "above 2.13 eV", "formation_energy_in_r2scan_ev": 4.17, "correction_included_in_hse06_ev": 0.18, "bonds_of_the_added_Bi": "O at 2.12, O at 2.18, O at 2.20, O at 2.32 Å", "unpaired_electrons_tried_in_either_method": [0, 2], "starts": {"HSE06": 1, "r²SCAN": 31}, "largest_force_ev_per_angstrom": 0.036, "relaxed_positions_of_atoms_that_moved_over_0.15_angstrom": {"Ge3": [2.19, 4.47, 9.02], "Ge4": [4.97, 2.19, 2.57], "Ge6": [8.9, 7.86, 3.3], "Ge7": [11.58, 9.42, 8.66], "Ge12": [6.72, 3.89, 7.05], "Ge14": [10.92, 9.97, 3.99], "Ge15": [9.0, 7.8, 9.13], "Ge17": [9.07, 4.86, 8.75], "Ge18": [4.54, 11.3, 3.85], "Ge19": [4.98, 8.68, 7.39], "Ge20": [1.63, 6.54, 11.32], "Ge21": [6.06, 8.65, 4.4], "Ge22": [-0.09, 11.78, 0.01], "Ge23": [9.91, 2.04, 8.58], "Ge24": [1.64, 11.17, 5.04], "Ge27": [1.03, 9.04, 1.34], "Ge28": [6.92, 9.99, 9.46], "Ge29": [10.06, 4.33, 0.57], "Ge33": [10.52, 0.3, 2.01], "Ge35": [7.73, 8.1, 0.43], "O36": [3.11, 10.51, 4.43], "O40": [9.34, 6.46, 8.08], "O41": [0.97, 5.89, 1.19], "O42": [0.85, 8.13, 11.15], "O44": [4.51, 0.5, 2.56], "O45": [10.74, 10.08, 7.29], "O46": [8.1, 7.12, 10.44], "O47": [7.73, 8.94, 3.96], "O48": [11.9, 1.23, 2.55], "O49": [7.37, 4.5, 8.54], "O50": [7.7, 4.45, 5.71], "O55": [3.6, 6.9, 0.16], "O58": [2.51, 8.79, 2.15], "O59": [0.58, 8.72, 8.25], "O62": [8.58, 6.17, 3.65], "O63": [5.35, 9.51, 8.88], "O64": [1.83, 1.04, 4.65], "O65": [11.51, 1.75, 9.21], "O67": [9.02, 8.15, 1.59], "O68": [6.42, 7.05, 5.27], "O70": [0.32, 10.23, 4.42], "O71": [5.59, 9.42, 5.95], "O73": [4.84, 7.72, 3.31], "O76": [10.75, 0.09, 0.27], "O77": [9.89, 3.62, 7.83], "O78": [0.61, 10.7, 1.17], "O83": [-0.28, 8.24, 2.22], "O84": [8.75, 2.12, 9.88], "O85": [7.39, 9.73, -0.25], "O86": [6.32, 7.4, 1.06], "O87": [-0.12, 1.1, 6.96], "O88": [5.59, 10.06, 3.32], "O90": [10.37, 8.33, 4.17], "O91": [9.5, 0.78, 7.45], "O92": [7.39, 1.12, 0.51], "O93": [8.07, 9.13, 8.45], "O96": [9.69, 4.83, 10.36], "O97": [1.09, 3.52, 8.04], "O98": [1.65, 10.93, 6.77], "O99": [1.2, 5.42, 10.06], "O101": [10.49, 5.68, 1.59], "O103": [10.33, 10.48, 2.44], "O104": [-0.21, 11.04, 9.8], "O105": [10.2, 11.25, 4.95], "O106": [8.56, 3.68, 1.18], "O107": [4.05, 2.89, 3.86], "Bi108": [4.45, 8.55, 1.18]}}, {"charge": "−2", "unpaired_electrons": 1, "carriers": "some spread over the cell", "bonds_of_the_added_Bi": "O at 2.12, O at 2.18, O at 2.20, O at 2.32 Å", "atoms_with_most_spin": [{"atom": "Ge9", "spin": 0.03, "from_the_added_atom_angstrom": 6.2, "bonds": "O at 1.73, O at 1.74, O at 1.76, O at 1.77 Å"}], "unpaired_electrons_tried_in_either_method": [1], "starts": {"HSE06": 2, "r²SCAN": 31}, "largest_force_ev_per_angstrom": 0.034, "relaxed_positions_of_atoms_that_moved_over_0.15_angstrom": {"Ge3": [2.16, 4.48, 9.0], "Ge4": [4.97, 2.19, 2.58], "Ge6": [8.91, 7.86, 3.27], "Ge7": [11.59, 9.41, 8.66], "Ge10": [7.2, 5.65, 4.54], "Ge12": [6.75, 3.88, 7.03], "Ge14": [10.91, 9.97, 3.98], "Ge15": [9.0, 7.81, 9.1], "Ge17": [9.08, 4.87, 8.73], "Ge18": [4.53, 11.3, 3.86], "Ge19": [4.99, 8.68, 7.39], "Ge20": [1.62, 6.57, 11.28], "Ge21": [6.06, 8.65, 4.38], "Ge22": [-0.08, 11.79, -0.01], "Ge23": [9.9, 2.03, 8.58], "Ge24": [1.63, 11.17, 5.05], "Ge27": [1.04, 9.05, 1.34], "Ge28": [6.93, 10.01, 9.45], "Ge29": [10.05, 4.33, 0.56], "Ge31": [10.77, -0.16, 6.71], "Ge35": [7.73, 8.11, 0.4], "O36": [3.1, 10.51, 4.45], "O40": [9.36, 6.46, 8.05], "O41": [0.97, 5.9, 1.15], "O42": [0.85, 8.16, 11.14], "O44": [4.48, 0.5, 2.56], "O45": [10.74, 10.06, 7.28], "O46": [8.08, 7.12, 10.4], "O47": [7.72, 8.94, 3.91], "O48": [11.89, 1.23, 2.54], "O49": [7.38, 4.51, 8.52], "O50": [7.72, 4.44, 5.68], "O51": [5.12, 4.39, 6.79], "O55": [3.59, 6.92, 0.13], "O58": [2.52, 8.8, 2.14], "O59": [0.58, 8.69, 8.25], "O62": [8.59, 6.16, 3.63], "O63": [5.36, 9.49, 8.89], "O64": [1.83, 1.04, 4.66], "O65": [11.51, 1.73, 9.21], "O67": [9.03, 8.13, 1.56], "O68": [6.43, 7.05, 5.24], "O70": [0.32, 10.23, 4.41], "O71": [5.6, 9.41, 5.94], "O73": [4.84, 7.72, 3.29], "O75": [5.82, 5.05, 3.61], "O77": [9.9, 3.61, 7.81], "O78": [0.61, 10.72, 1.18], "O83": [-0.27, 8.24, 2.21], "O84": [8.74, 2.14, 9.89], "O85": [7.41, 9.75, -0.26], "O86": [6.32, 7.41, 1.04], "O87": [-0.13, 1.09, 6.95], "O88": [5.58, 10.06, 3.31], "O90": [10.36, 8.33, 4.15], "O91": [9.49, 0.76, 7.45], "O92": [7.35, 1.14, 0.49], "O93": [8.08, 9.14, 8.43], "O96": [9.69, 4.86, 10.35], "O97": [1.06, 3.53, 8.03], "O98": [1.64, 10.92, 6.78], "O99": [1.17, 5.5, 9.99], "O101": [10.5, 5.67, 1.58], "O103": [10.33, 10.47, 2.42], "O104": [-0.19, 11.03, 9.79], "O105": [10.18, 11.24, 4.95], "O106": [8.55, 3.68, 1.18], "O107": [4.05, 2.9, 3.87], "Bi108": [4.45, 8.56, 1.16]}}]}